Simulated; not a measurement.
{"material": "amorphous SiO₂/largely crystalline HfO₂ with an oxide layer of 50% Cs and 50% Hg", "family": "dipole layers between amorphous silica and largely crystalline hafnia", "design": {"dopant": "Hg", "codopant": "Cs", "share": 50}, "added_cations_1e14_per_cm2": {"Cs": 3.63, "Hg": 3.63}, "method": "Learned potentials made this structure. NEP89 quenched the two films, and PET-MAD relaxed them, and then, with every mass set to 25 u, melted the middle of the stack at 5000 K, held it at 3200 K for 4.5 ps, cooled it to 1400 K in 9 ps and then to 100 K, and relaxed it. r²SCAN at 500 eV (PAW, Γ point, dipole correction) then relaxed it for up to 12 steps, towards 0.12 eV/Å. Atoms tagged 0 stayed where the potentials put them, and those tagged 2 moved as one body. The undoped stacks' and crystalline oxides' values were calculated beforehand in the DFT code, with the same PAW files. A threshold shift is the vacuum step of a blank, which is the same stack with a layer of HfO₂, less this stack's.", "check_against_measurements": "This method missed its check: for six elements, differences between mean shifts were 0.32 V off, where 0.25 was allowed and predicting no change gives 0.44. That supports a large change's direction, and not its size. The other quantities are unchecked. No measured shift was compared for Cs. No measured shift was compared for Hg.", "limits": "There is no silicon channel, gate metal or fixed charge, and the layer was put at the interface by hand. The potentials have no explicit long-range electrostatics. PET-MAD's energies favour large dipoles more than r²SCAN's do, so it probably exaggerates differences between layers. The slab's free faces can set its gap. The melt's height is fixed by an assumed volume for each oxide, which the added thickness mostly repeats.", "note": "This is one small glass. Its step scatters from glass to glass by 0.6 to 1.2 V, depending on the layer, so only the mean of many is a prediction. A state's shares are as the DFT code divides it among the atoms, and another division would give other shares.", "zero_of_the_shifts": "The blank only adds HfO₂ to HfO₂, which should shift nothing, yet its vacuum step lies 0.26 ± 0.05 V from that of the stack with no layer, for an unknown cause. So the zero of these shifts is unsure by about that much, and those from the blank were mostly more negative than the measured ones.", "threshold_shift_of_all_cells_V": {"mean": -1.656, "standard_error": 0.107, "cells": 99, "mean_from_the_stack_with_no_layer": -1.392}, "r2SCAN": {"vacuum_step_hafnia_less_silica_eV": 0.137, "slab_gap_eV": 2.176, "highest_filled_state_shares": {"O": 0.92, "Si": 0.0, "Hf": 0.01, "Cs": 0.01, "Hg": 0.06}, "lowest_empty_state_shares": {"O": 0.3, "Si": 0.0, "Hf": 0.03, "Cs": 0.07, "Hg": 0.6}, "threshold_shift_V": -1.427, "largest_force_left_eV_per_angstrom": 0.368, "dopants": {"Cs": {"effective_coordination_number": 4.51, "oxygen_bond_angstrom": 3.056, "share_of_its_oxygens_on_Si": 0.47, "share_of_its_oxygens_on_Hf": 0.47}, "Hg": {"effective_coordination_number": 2.19, "oxygen_bond_angstrom": 2.154, "share_of_its_oxygens_on_Si": 0.0, "share_of_its_oxygens_on_Hf": 0.88}}, "Si_O_Si_bridges": 47, "oxygens_on_one_Si": 2, "O_O_bonds": 1}, "structure_from_the_learned_potentials": {"cell_angstrom": [10.5, 10.5, 30.0], "elements": "O Si O Si O O O Si Si Si Si O O O O O O O Si O O O O O O O O Si Si O O O Si Si Si Si O O O O O Si O Si Si O O Si O O O Si Si Si O O Si O O O O O O O O O O Si Si O O Si O O O Hf Hf O O O O Hf Hf O O Hf O O O Hf Hf O Hf O O O O O O Hf Hf Hf O Hf Hf O O O O O O O O O Hf Hf Hf O O O O Hf Hf O O O Hf O O Hf O Hf Hf O Hf O O O O Hf O O O O Cs Cs Cs Hg O O Hg Hg O Hg O O O Cs", "tags": "00011100100010000111001100100010110000110000111000011111110011111011111012211122112222122111112111222211121111111112222122222211112121212212222211111111111111", "positions_angstrom": [[5.39, 8.342, 5.869], [2.246, 3.444, 5.953], [2.34, 6.485, 7.937], [2.274, 9.014, 11.574], [9.091, 5.192, 10.749], [6.105, 9.321, 12.722], [1.194, 2.421, 5.235], [0.856, 8.887, 6.452], [7.775, 4.437, 10.13], [4.861, 2.137, 6.568], [2.404, 6.354, 6.308], [0.125, 1.775, 7.56], [9.586, 9.605, 10.439], [1.341, 10.381, 6.014], [5.27, 7.155, 8.185], [6.27, 3.005, 6.58], [5.158, 4.375, 8.428], [3.229, 3.691, 9.917], [1.602, 1.389, 11.309], [5.491, 6.831, 12.514], [3.773, 2.955, 5.66], [7.704, 4.504, 8.463], [8.729, 9.873, 12.91], [3.962, 4.787, 12.134], [3.962, 6.274, 5.939], [1.108, 8.76, 8.049], [2.322, 8.108, 10.234], [6.443, 4.4, 7.432], [5.823, 9.786, 6.483], [7.312, 9.922, 5.894], [7.259, 0.35, 10.141], [1.628, 7.661, 5.713], [5.606, 5.197, 12.298], [6.868, 1.726, 10.884], [0.986, 2.712, 8.541], [5.941, 8.342, 9.04], [6.418, 5.698, 6.44], [5.719, 9.681, 8.111], [2.568, 0.091, 11.341], [0.788, 8.931, 12.297], [4.353, 1.982, 8.119], [0.433, 1.247, 6.057], [5.031, 0.62, 6.009], [8.786, 10.09, 6.447], [10.03, 9.959, 11.955], [5.127, 8.465, 10.424], [3.512, 8.499, 12.505], [1.553, 7.498, 8.951], [9.752, 8.802, 6.184], [9.444, 0.815, 5.595], [1.853, 4.984, 5.618], [2.725, 4.059, 11.396], [0.12, 5.169, 10.194], [5.08, 8.299, 12.022], [0.184, 0.963, 12.007], [2.253, 2.658, 12.109], [7.178, 10.429, 13.295], [5.441, 2.358, 10.415], [0.121, 3.906, 9.188], [8.699, 10.322, 8.062], [7.532, 8.326, 9.377], [6.441, 5.031, 10.867], [6.263, 4.573, 13.567], [0.32, 6.616, 9.517], [1.427, 1.748, 9.755], [2.088, 3.343, 7.552], [1.355, 4.97, 11.288], [8.287, 9.78, 9.497], [4.569, 3.103, 9.247], [7.96, 2.875, 10.565], [2.621, 7.517, 17.256], [5.295, 6.881, 6.583], [1.461, 0.776, 15.623], [7.795, 0.556, 24.76], [7.467, 9.306, 22.947], [4.661, 5.762, 20.63], [7.364, 0.567, 19.529], [0.841, 7.582, 21.097], [10.236, 0.561, 24.71], [4.938, 9.312, 22.751], [3.541, 0.607, 20.891], [2.057, 4.055, 19.358], [1.104, 4.056, 23.236], [2.544, 4.055, 24.762], [4.985, 7.56, 24.709], [8.94, 5.806, 24.336], [3.261, 5.735, 19.125], [7.795, 4.056, 24.765], [2.217, 2.306, 22.948], [9.935, 2.31, 20.607], [7.283, 7.558, 19.254], [8.504, 2.311, 19.051], [7.339, 4.042, 19.521], [6.644, 7.512, 17.3], [2.545, 0.555, 24.762], [8.494, 9.345, 19.045], [8.824, 0.556, 20.918], [0.842, 0.551, 21.076], [7.467, 2.307, 22.949], [3.689, 5.805, 24.337], [3.69, 9.304, 24.336], [6.354, 4.057, 23.237], [0.765, 2.259, 19.106], [9.903, 5.846, 20.63], [9.917, 9.259, 20.614], [2.217, 9.306, 22.948], [3.287, 9.409, 19.092], [6.098, 7.589, 20.983], [6.09, 3.997, 21.12], [8.802, 4.064, 20.91], [8.515, 5.747, 18.99], [3.549, 3.994, 20.843], [6.097, 0.596, 21.118], [0.792, 9.273, 19.126], [4.658, 2.305, 20.579], [1.103, 0.556, 23.236], [8.941, 2.306, 24.338], [10.236, 4.061, 24.706], [10.19, 2.313, 22.752], [8.801, 7.543, 20.785], [7.795, 7.556, 24.761], [1.104, 7.556, 23.234], [8.94, 9.306, 24.336], [2.544, 7.554, 24.76], [10.188, 9.315, 22.75], [10.188, 5.815, 22.751], [4.688, 9.349, 20.62], [3.235, 2.273, 18.955], [6.044, 2.29, 19.076], [2.175, 7.572, 19.365], [2.217, 5.804, 22.947], [2.062, 0.557, 19.449], [6.354, 7.556, 23.236], [6.0, 9.501, 19.108], [6.354, 0.555, 23.235], [0.779, 5.91, 19.175], [7.467, 5.805, 22.95], [10.236, 7.561, 24.707], [3.595, 7.57, 20.812], [3.69, 2.305, 24.338], [4.939, 2.312, 22.753], [4.985, 4.06, 24.709], [4.985, 0.558, 24.708], [4.938, 5.815, 22.752], [7.661, 7.247, 14.706], [2.761, 6.088, 14.608], [8.125, 2.877, 14.819], [0.089, 6.138, 16.94], [6.907, 1.334, 12.459], [1.404, 4.371, 17.192], [1.31, 2.616, 16.334], [4.646, 7.463, 17.295], [1.386, 0.045, 16.915], [0.347, 8.714, 16.712], [0.838, 4.051, 21.027], [7.046, 0.157, 14.831], [6.021, 5.654, 19.18], [4.62, 0.421, 16.489]]}, "structure_after_r2SCAN": {"cell_angstrom": [10.5, 10.5, 30.0], "elements": "O Si O Si O O O Si Si Si Si O O O O O O O Si O O O O O O O O Si Si O O O Si Si Si Si O O O O O Si O Si Si O O Si O O O Si Si Si O O Si O O O O O O O O O O Si Si O O Si O O O Hf Hf O O O O Hf Hf O O Hf O O O Hf Hf O Hf O O O O O O Hf Hf Hf O Hf Hf O O O O O O O O O Hf Hf Hf O O O O Hf Hf O O O Hf O O Hf O Hf Hf O Hf O O O O Hf O O O O Cs Cs Cs Hg O O Hg Hg O Hg O O O Cs", "tags": "00011100100010000111001100100010110000110000111000011111110011111011111012211122112222122111112111222211121111111112222122222211112121212212222211111111111111", "positions_angstrom": [[5.39, 8.342, 5.869], [2.246, 3.444, 5.953], [2.34, 6.485, 7.937], [2.309, 8.998, 11.578], [9.084, 5.196, 10.742], [6.137, 9.33, 12.752], [1.194, 2.421, 5.235], [0.856, 8.887, 6.452], [7.776, 4.423, 10.131], [4.861, 2.137, 6.568], [2.404, 6.354, 6.308], [0.125, 1.775, 7.56], [9.615, 9.605, 10.407], [1.341, 10.381, 6.014], [5.27, 7.155, 8.185], [6.27, 3.005, 6.58], [5.158, 4.375, 8.428], [3.224, 3.684, 9.881], [1.644, 1.38, 11.289], [5.579, 6.843, 12.478], [3.773, 2.955, 5.66], [7.704, 4.504, 8.463], [8.757, 9.864, 12.857], [3.946, 4.85, 12.043], [3.962, 6.274, 5.939], [1.108, 8.76, 8.049], [2.337, 8.086, 10.231], [6.443, 4.4, 7.432], [5.823, 9.786, 6.483], [7.312, 9.922, 5.894], [7.267, 0.346, 10.149], [1.628, 7.661, 5.713], [5.579, 5.212, 12.268], [6.882, 1.721, 10.903], [0.986, 2.712, 8.541], [5.941, 8.342, 9.04], [6.418, 5.698, 6.44], [5.719, 9.681, 8.111], [2.602, 0.077, 11.313], [0.81, 8.927, 12.262], [4.353, 1.982, 8.119], [0.433, 1.247, 6.057], [5.031, 0.62, 6.009], [8.786, 10.09, 6.447], [10.065, 9.96, 11.924], [5.155, 8.484, 10.431], [3.552, 8.496, 12.494], [1.553, 7.498, 8.951], [9.752, 8.802, 6.184], [9.444, 0.815, 5.595], [1.853, 4.984, 5.618], [2.721, 4.073, 11.351], [0.109, 5.174, 10.184], [5.118, 8.312, 12.037], [0.225, 0.959, 11.974], [2.296, 2.66, 12.081], [7.236, 10.437, 13.304], [5.453, 2.356, 10.416], [0.121, 3.906, 9.188], [8.699, 10.322, 8.062], [7.537, 8.327, 9.36], [6.443, 5.008, 10.861], [6.131, 4.526, 13.559], [0.312, 6.615, 9.498], [1.453, 1.744, 9.737], [2.088, 3.343, 7.552], [1.34, 4.959, 11.265], [8.294, 9.779, 9.501], [4.58, 3.097, 9.251], [7.974, 2.859, 10.539], [3.014, 6.413, 17.163], [5.295, 6.881, 6.583], [1.962, -0.41, 15.691], [8.048, -0.638, 24.658], [7.72, 8.112, 22.845], [4.962, 4.57, 20.528], [7.669, -0.614, 19.452], [1.081, 6.388, 21.012], [10.489, -0.633, 24.607], [5.192, 8.118, 22.648], [3.793, -0.56, 20.787], [2.331, 2.896, 19.202], [1.358, 2.862, 23.133], [2.797, 2.861, 24.66], [5.239, 6.367, 24.607], [9.194, 4.612, 24.233], [3.632, 4.549, 18.969], [8.048, 2.862, 24.662], [2.471, 1.112, 22.846], [10.221, 1.106, 20.522], [7.495, 6.485, 19.147], [8.801, 1.087, 18.998], [7.629, 2.801, 19.451], [7.047, 6.282, 17.122], [2.798, -0.639, 24.66], [8.784, 8.205, 18.934], [9.084, -0.652, 20.853], [1.09, -0.669, 20.948], [7.72, 1.114, 22.846], [3.943, 4.612, 24.234], [3.944, 8.111, 24.233], [6.608, 2.864, 23.135], [1.054, 1.076, 19.028], [10.249, 4.608, 20.54], [10.207, 8.045, 20.502], [2.47, 8.112, 22.845], [3.583, 8.215, 19.034], [6.355, 6.443, 20.907], [6.334, 2.802, 21.018], [9.057, 2.879, 20.842], [8.944, 4.298, 18.671], [3.811, 2.821, 20.721], [6.349, -0.61, 20.993], [1.079, 8.043, 19.022], [4.903, 1.132, 20.472], [1.357, -0.638, 23.134], [9.194, 1.113, 24.235], [10.489, 2.868, 24.604], [10.443, 1.119, 22.649], [9.064, 6.262, 20.494], [8.049, 6.362, 24.659], [1.358, 6.362, 23.132], [9.194, 8.112, 24.234], [2.798, 6.361, 24.658], [10.442, 8.121, 22.648], [10.442, 4.621, 22.648], [4.943, 8.16, 20.547], [3.527, 1.088, 18.817], [6.333, 1.13, 18.977], [2.501, 6.367, 19.246], [2.47, 4.611, 22.845], [2.333, -0.633, 19.325], [6.608, 6.362, 23.134], [6.289, 8.244, 19.004], [6.607, -0.638, 23.133], [1.115, 4.756, 19.081], [7.721, 4.611, 22.847], [10.489, 6.367, 24.604], [3.858, 6.356, 20.73], [3.943, 1.111, 24.235], [5.193, 1.118, 22.651], [5.238, 2.866, 24.606], [5.239, -0.636, 24.606], [5.192, 4.621, 22.65], [8.006, 7.076, 14.422], [2.819, 4.636, 14.971], [7.315, 2.944, 15.521], [-0.278, 5.153, 17.117], [6.924, 1.337, 12.474], [1.664, 3.22, 17.177], [1.708, 1.45, 16.355], [5.032, 6.286, 17.139], [1.771, -1.109, 16.985], [0.818, 7.486, 16.621], [1.101, 2.876, 20.905], [7.155, 0.112, 14.848], [6.439, 4.527, 19.141], [4.888, -0.745, 16.53]]}, "run_times": ["melt and quench of 2 cells with the learned potential PET-MAD, 64 runs (158 atoms): 2,548 to 8,130 s each on 4 vCPUs (AMD EPYC, Intel Xeon).", "r²SCAN relaxation, 119 runs (158 atoms): 164 to 1,508 s each on 16 vCPUs (AMD EPYC, Intel Xeon).", "HSE06 single point, 3 runs (158 atoms): 474 to 675 s each on 16 vCPUs (AMD EPYC)."]}